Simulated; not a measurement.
{"series": "NH₃ splitting across the bonds of amorphous Hf₂Si₂O₅N₂", "what_changes": "the bond", "about": "These values are gathered from the members' own records, and the series may have further members that aren't given here. A pair of members is compared in the methods that have both. The methods disagree on it if two put it in opposite orders, each by more than any stated margin, and it's otherwise too close to tell if one is within that margin. Signs are counted likewise. A percentage is null where the mean size is within the margin. Agreement between methods doesn't show that they're right.", "quantities": [{"quantity": "the lowest top over the free gas, in eV", "methods_and_checks": ["Plane-wave PAW DFT in VASP 6.6.1, at Γ, in periodic amorphous cells with no surface, which a learned potential quenched or annealed and DFT relaxed. The learned potential PET-MAD searched the bonds, and r²SCAN+rVV10 repeated a few. The other methods are single points at its structures. A molecule H–Y splits across a bond M–X, to give M–Y and X–H. It reacts, with no second one to help it, and energies have no zero-point term. A top is a path's highest saddle, and its barrier counts from the lowest minimum found before it, inside the film. A lowest value is among the few bonds that DFT repeated, and a typical one is a mean over about three near the potential's median. Energies over the free gas include the strain of making room in a cell of fixed volume, which a surface would spare, and which can outweigh the bonds' own energies in a dense film or for a large molecule. At a metal, Y usually ends among several cations, of which M is only one and needn't be the nearest, so a film's different bonds can give much the same products. In a silicate X may have no second Si, so that the reaction there cuts no bridge between two Si. These reactions missed our thin check against measurements: the lowest energies of reaction were about 1.1 eV (530%) too low, the measured ones lay between our lowest and typical ones, and one of three orders was wrong. In small molecules all four functionals put such tops about 0.2 eV (15%) under CCSD(T)'s, so their agreement doesn't bound the error. A typical value is also unsure by about 0.2 eV (11 to 27%), from the choice of bonds. In films with a metal, a harder search moved values by up to 0.4 eV (about half their size), and a large molecule's typical ones by far more."], "members": [{"member": "Hf–N", "note": "M and X stay bonded. The path's own end is only 0.03 eV under its top, so the way on to the products' lowest form may pass higher.", "r²SCAN+rVV10": -0.31, "r²SCAN": 0.02, "rev-vdW-DF2": -0.1, "PBE0-D3(BJ)": -0.28}, {"member": "Hf–O", "note": "With the gas taken from the path's start, the film relaxes to a form 0.82 eV over its first, so energies over the bare film may be too high by as much, and the barrier off by as much.", "r²SCAN+rVV10": -0.35, "r²SCAN": 0.0, "rev-vdW-DF2": -0.17, "PBE0-D3(BJ)": -0.31}, {"member": "Si–N", "note": "The path's stretches weren't all joined by saddles' own descents, so it may have a further hump.", "r²SCAN+rVV10": -0.18, "r²SCAN": 0.12, "rev-vdW-DF2": -0.01, "PBE0-D3(BJ)": -0.27}, {"member": "Si–O", "r²SCAN+rVV10": 0.43, "r²SCAN": 0.79, "rev-vdW-DF2": 0.52, "PBE0-D3(BJ)": 0.43}], "agreement": {"margin": 0.1, "all methods": {"on_each_member's_sign": {"agree": 1, "disagree": 1, "too_close_to_tell": 2}, "on_each_pair's_order": {"agree": 3, "disagree": 0, "too_close_to_tell": 3}}, "r²SCAN against r²SCAN+rVV10": {"on_each_member's_sign": {"agree": 1, "disagree": 1, "too_close_to_tell": 2}, "on_each_pair's_order": {"agree": 4, "disagree": 0, "too_close_to_tell": 2}, "mean_difference": 0.335, "mean_absolute_difference_as_percent_of_the_mean_size": 105.5, "mean_absolute_difference_in_changes_between_members_as_percent_of_their_mean_size": 8.1}, "rev-vdW-DF2 against r²SCAN+rVV10": {"on_each_member's_sign": {"agree": 2, "disagree": 0, "too_close_to_tell": 2}, "on_each_pair's_order": {"agree": 4, "disagree": 0, "too_close_to_tell": 2}, "mean_difference": 0.162, "mean_absolute_difference_as_percent_of_the_mean_size": 51.2, "mean_absolute_difference_in_changes_between_members_as_percent_of_their_mean_size": 15.0}, "PBE0-D3(BJ) against r²SCAN+rVV10": {"on_each_member's_sign": {"agree": 4, "disagree": 0}, "on_each_pair's_order": {"agree": 3, "disagree": 0, "too_close_to_tell": 3}, "mean_difference": -0.005, "mean_absolute_difference_as_percent_of_the_mean_size": 12.6, "mean_absolute_difference_in_changes_between_members_as_percent_of_their_mean_size": 17.0}}}, {"quantity": "the barrier at the bond with the lowest top, in eV", "methods_and_checks": ["Plane-wave PAW DFT in VASP 6.6.1, at Γ, in periodic amorphous cells with no surface, which a learned potential quenched or annealed and DFT relaxed. The learned potential PET-MAD searched the bonds, and r²SCAN+rVV10 repeated a few. The other methods are single points at its structures. A molecule H–Y splits across a bond M–X, to give M–Y and X–H. It reacts, with no second one to help it, and energies have no zero-point term. A top is a path's highest saddle, and its barrier counts from the lowest minimum found before it, inside the film. A lowest value is among the few bonds that DFT repeated, and a typical one is a mean over about three near the potential's median. Energies over the free gas include the strain of making room in a cell of fixed volume, which a surface would spare, and which can outweigh the bonds' own energies in a dense film or for a large molecule. At a metal, Y usually ends among several cations, of which M is only one and needn't be the nearest, so a film's different bonds can give much the same products. In a silicate X may have no second Si, so that the reaction there cuts no bridge between two Si. These reactions missed our thin check against measurements: the lowest energies of reaction were about 1.1 eV (530%) too low, the measured ones lay between our lowest and typical ones, and one of three orders was wrong. In small molecules all four functionals put such tops about 0.2 eV (15%) under CCSD(T)'s, so their agreement doesn't bound the error. A typical value is also unsure by about 0.2 eV (11 to 27%), from the choice of bonds. In films with a metal, a harder search moved values by up to 0.4 eV (about half their size), and a large molecule's typical ones by far more."], "members": [{"member": "Hf–N", "note": "M and X stay bonded. The path's own end is only 0.03 eV under its top, so the way on to the products' lowest form may pass higher.", "r²SCAN+rVV10": 1.17, "r²SCAN": 1.17, "rev-vdW-DF2": 1.15, "PBE0-D3(BJ)": 1.17}, {"member": "Hf–O", "note": "With the gas taken from the path's start, the film relaxes to a form 0.82 eV over its first, so energies over the bare film may be too high by as much, and the barrier off by as much.", "r²SCAN+rVV10": 0.31, "r²SCAN": 0.32, "rev-vdW-DF2": 0.3, "PBE0-D3(BJ)": 0.35}, {"member": "Si–N", "note": "The path's stretches weren't all joined by saddles' own descents, so it may have a further hump.", "r²SCAN+rVV10": 0.41, "r²SCAN": 0.39, "rev-vdW-DF2": 0.38, "PBE0-D3(BJ)": 0.28}, {"member": "Si–O", "r²SCAN+rVV10": 1.91, "r²SCAN": 1.93, "rev-vdW-DF2": 1.77, "PBE0-D3(BJ)": 1.88}], "agreement": {"margin": 0.1, "all methods": {"on_each_member's_sign": {"agree": 4, "disagree": 0}, "on_each_pair's_order": {"agree": 5, "disagree": 0, "too_close_to_tell": 1}}, "r²SCAN against r²SCAN+rVV10": {"on_each_member's_sign": {"agree": 4, "disagree": 0}, "on_each_pair's_order": {"agree": 5, "disagree": 0, "too_close_to_tell": 1}, "mean_difference": 0.0025, "mean_absolute_difference_as_percent_of_the_mean_size": 1.3, "mean_absolute_difference_in_changes_between_members_as_percent_of_their_mean_size": 2.3}, "rev-vdW-DF2 against r²SCAN+rVV10": {"on_each_member's_sign": {"agree": 4, "disagree": 0}, "on_each_pair's_order": {"agree": 5, "disagree": 0, "too_close_to_tell": 1}, "mean_difference": -0.05, "mean_absolute_difference_as_percent_of_the_mean_size": 5.3, "mean_absolute_difference_in_changes_between_members_as_percent_of_their_mean_size": 7.2}, "PBE0-D3(BJ) against r²SCAN+rVV10": {"on_each_member's_sign": {"agree": 4, "disagree": 0}, "on_each_pair's_order": {"agree": 5, "disagree": 0, "too_close_to_tell": 1}, "mean_difference": -0.03, "mean_absolute_difference_as_percent_of_the_mean_size": 5.3, "mean_absolute_difference_in_changes_between_members_as_percent_of_their_mean_size": 9.7}}}, {"quantity": "the lowest energy of reaction, in eV", "methods_and_checks": ["Plane-wave PAW DFT in VASP 6.6.1, at Γ, in periodic amorphous cells with no surface, which a learned potential quenched or annealed and DFT relaxed. The learned potential PET-MAD searched the bonds, and r²SCAN+rVV10 repeated a few. The other methods are single points at its structures. A molecule H–Y splits across a bond M–X, to give M–Y and X–H. It reacts, with no second one to help it, and energies have no zero-point term. A top is a path's highest saddle, and its barrier counts from the lowest minimum found before it, inside the film. A lowest value is among the few bonds that DFT repeated, and a typical one is a mean over about three near the potential's median. Energies over the free gas include the strain of making room in a cell of fixed volume, which a surface would spare, and which can outweigh the bonds' own energies in a dense film or for a large molecule. At a metal, Y usually ends among several cations, of which M is only one and needn't be the nearest, so a film's different bonds can give much the same products. In a silicate X may have no second Si, so that the reaction there cuts no bridge between two Si. These reactions missed our thin check against measurements: the lowest energies of reaction were about 1.1 eV (530%) too low, the measured ones lay between our lowest and typical ones, and one of three orders was wrong. In small molecules all four functionals put such tops about 0.2 eV (15%) under CCSD(T)'s, so their agreement doesn't bound the error. A typical value is also unsure by about 0.2 eV (11 to 27%), from the choice of bonds. In films with a metal, a harder search moved values by up to 0.4 eV (about half their size), and a large molecule's typical ones by far more."], "members": [{"member": "Hf–N", "note": "M and X stay bonded.", "r²SCAN+rVV10": -1.53, "r²SCAN": -1.2, "rev-vdW-DF2": -1.32, "PBE0-D3(BJ)": -1.55}, {"member": "Hf–O", "note": "M and X stay bonded.", "r²SCAN+rVV10": -1.62, "r²SCAN": -1.25, "rev-vdW-DF2": -1.41, "PBE0-D3(BJ)": -1.55}, {"member": "Si–N", "r²SCAN+rVV10": -1.48, "r²SCAN": -1.17, "rev-vdW-DF2": -1.19, "PBE0-D3(BJ)": -1.54}, {"member": "Si–O", "r²SCAN+rVV10": -0.27, "r²SCAN": 0.1, "rev-vdW-DF2": -0.19, "PBE0-D3(BJ)": -0.27}], "agreement": {"margin": 0.1, "all methods": {"on_each_member's_sign": {"agree": 3, "disagree": 0, "too_close_to_tell": 1}, "on_each_pair's_order": {"agree": 3, "disagree": 0, "too_close_to_tell": 3}}, "r²SCAN against r²SCAN+rVV10": {"on_each_member's_sign": {"agree": 3, "disagree": 0, "too_close_to_tell": 1}, "on_each_pair's_order": {"agree": 3, "disagree": 0, "too_close_to_tell": 3}, "mean_difference": 0.345, "mean_absolute_difference_as_percent_of_the_mean_size": 28.2, "mean_absolute_difference_in_changes_between_members_as_percent_of_their_mean_size": 5.4}, "rev-vdW-DF2 against r²SCAN+rVV10": {"on_each_member's_sign": {"agree": 4, "disagree": 0}, "on_each_pair's_order": {"agree": 4, "disagree": 0, "too_close_to_tell": 2}, "mean_difference": 0.198, "mean_absolute_difference_as_percent_of_the_mean_size": 16.1, "mean_absolute_difference_in_changes_between_members_as_percent_of_their_mean_size": 15.4}, "PBE0-D3(BJ) against r²SCAN+rVV10": {"on_each_member's_sign": {"agree": 4, "disagree": 0}, "on_each_pair's_order": {"agree": 3, "disagree": 0, "too_close_to_tell": 3}, "mean_difference": -0.0025, "mean_absolute_difference_as_percent_of_the_mean_size": 3.1, "mean_absolute_difference_in_changes_between_members_as_percent_of_their_mean_size": 10.0}}}, {"quantity": "a typical top over the free gas, in eV", "methods_and_checks": ["Plane-wave PAW DFT in VASP 6.6.1, at Γ, in periodic amorphous cells with no surface, which a learned potential quenched or annealed and DFT relaxed. The learned potential PET-MAD searched the bonds, and r²SCAN+rVV10 repeated a few. The other methods are single points at its structures. A molecule H–Y splits across a bond M–X, to give M–Y and X–H. It reacts, with no second one to help it, and energies have no zero-point term. A top is a path's highest saddle, and its barrier counts from the lowest minimum found before it, inside the film. A lowest value is among the few bonds that DFT repeated, and a typical one is a mean over about three near the potential's median. Energies over the free gas include the strain of making room in a cell of fixed volume, which a surface would spare, and which can outweigh the bonds' own energies in a dense film or for a large molecule. At a metal, Y usually ends among several cations, of which M is only one and needn't be the nearest, so a film's different bonds can give much the same products. In a silicate X may have no second Si, so that the reaction there cuts no bridge between two Si. These reactions missed our thin check against measurements: the lowest energies of reaction were about 1.1 eV (530%) too low, the measured ones lay between our lowest and typical ones, and one of three orders was wrong. In small molecules all four functionals put such tops about 0.2 eV (15%) under CCSD(T)'s, so their agreement doesn't bound the error. A typical value is also unsure by about 0.2 eV (11 to 27%), from the choice of bonds. In films with a metal, a harder search moved values by up to 0.4 eV (about half their size), and a large molecule's typical ones by far more."], "members": [{"member": "Hf–N", "note": "It's over 3 bonds. M and X stay bonded at 1 of them. A doubt at one of them: The path's own end is only 0.08 eV under its top, so the way on to the products' lowest form may pass higher. A doubt at one of them: With the gas taken from the path's start, the film relaxes to a form 0.94 eV over its first, so energies over the bare film may be too high by as much, and the barrier off by as much.", "r²SCAN+rVV10": 1.79, "r²SCAN": 2.11, "rev-vdW-DF2": 2.04, "PBE0-D3(BJ)": 1.72}, {"member": "Hf–O", "note": "It's over 3 bonds. M and X stay bonded at 3 of them.", "r²SCAN+rVV10": 1.73, "r²SCAN": 2.06, "rev-vdW-DF2": 1.9, "PBE0-D3(BJ)": 1.71}, {"member": "Si–N", "note": "It's over 3 bonds. M and X stay bonded at 3 of them. A doubt at one of them: The path's own end is only 0.00 eV under its top, so the way on to the products' lowest form may pass higher.", "r²SCAN+rVV10": 2.12, "r²SCAN": 2.45, "rev-vdW-DF2": 2.1, "PBE0-D3(BJ)": 2.11}, {"member": "Si–O", "note": "It's over 3 bonds. A doubt at one of them: The path's stretches weren't all joined by saddles' own descents, so it may have a further hump. A doubt at one of them: With the gas taken from the path's start, the film relaxes to a form 0.71 eV over its first, so energies over the bare film may be too high by as much, and the barrier off by as much. The path's stretches weren't all joined by saddles' own descents, so it may have a further hump. A doubt at one of them: The path's stretches weren't all joined by saddles' own descents, so it may have a further hump.", "r²SCAN+rVV10": 2.79, "r²SCAN": 3.13, "rev-vdW-DF2": 2.9, "PBE0-D3(BJ)": 2.63}], "agreement": {"margin": 0.1, "all methods": {"on_each_member's_sign": {"agree": 4, "disagree": 0}, "on_each_pair's_order": {"agree": 4, "disagree": 0, "too_close_to_tell": 2}}, "r²SCAN against r²SCAN+rVV10": {"on_each_member's_sign": {"agree": 4, "disagree": 0}, "on_each_pair's_order": {"agree": 5, "disagree": 0, "too_close_to_tell": 1}, "mean_difference": 0.33, "mean_absolute_difference_as_percent_of_the_mean_size": 15.7, "mean_absolute_difference_in_changes_between_members_as_percent_of_their_mean_size": 1.7}, "rev-vdW-DF2 against r²SCAN+rVV10": {"on_each_member's_sign": {"agree": 4, "disagree": 0}, "on_each_pair's_order": {"agree": 4, "disagree": 0, "too_close_to_tell": 2}, "mean_difference": 0.127, "mean_absolute_difference_as_percent_of_the_mean_size": 6.5, "mean_absolute_difference_in_changes_between_members_as_percent_of_their_mean_size": 24.8}, "PBE0-D3(BJ) against r²SCAN+rVV10": {"on_each_member's_sign": {"agree": 4, "disagree": 0}, "on_each_pair's_order": {"agree": 5, "disagree": 0, "too_close_to_tell": 1}, "mean_difference": -0.065, "mean_absolute_difference_as_percent_of_the_mean_size": 3.1, "mean_absolute_difference_in_changes_between_members_as_percent_of_their_mean_size": 14.2}}}, {"quantity": "a typical barrier, in eV", "methods_and_checks": ["Plane-wave PAW DFT in VASP 6.6.1, at Γ, in periodic amorphous cells with no surface, which a learned potential quenched or annealed and DFT relaxed. The learned potential PET-MAD searched the bonds, and r²SCAN+rVV10 repeated a few. The other methods are single points at its structures. A molecule H–Y splits across a bond M–X, to give M–Y and X–H. It reacts, with no second one to help it, and energies have no zero-point term. A top is a path's highest saddle, and its barrier counts from the lowest minimum found before it, inside the film. A lowest value is among the few bonds that DFT repeated, and a typical one is a mean over about three near the potential's median. Energies over the free gas include the strain of making room in a cell of fixed volume, which a surface would spare, and which can outweigh the bonds' own energies in a dense film or for a large molecule. At a metal, Y usually ends among several cations, of which M is only one and needn't be the nearest, so a film's different bonds can give much the same products. In a silicate X may have no second Si, so that the reaction there cuts no bridge between two Si. These reactions missed our thin check against measurements: the lowest energies of reaction were about 1.1 eV (530%) too low, the measured ones lay between our lowest and typical ones, and one of three orders was wrong. In small molecules all four functionals put such tops about 0.2 eV (15%) under CCSD(T)'s, so their agreement doesn't bound the error. A typical value is also unsure by about 0.2 eV (11 to 27%), from the choice of bonds. In films with a metal, a harder search moved values by up to 0.4 eV (about half their size), and a large molecule's typical ones by far more."], "members": [{"member": "Hf–N", "note": "None is given at a metal, where it would mostly measure dragging a bound molecule from another cation to a crowded bond."}, {"member": "Hf–O", "note": "None is given at a metal, where it would mostly measure dragging a bound molecule from another cation to a crowded bond."}, {"member": "Si–N", "note": "It's over 3 bonds. M and X stay bonded at 3 of them. A doubt at one of them: The path's own end is only 0.00 eV under its top, so the way on to the products' lowest form may pass higher.", "r²SCAN+rVV10": 3.11, "r²SCAN": 3.12, "rev-vdW-DF2": 2.96, "PBE0-D3(BJ)": 3.13}, {"member": "Si–O", "note": "It's over 3 bonds. A doubt at one of them: The path's stretches weren't all joined by saddles' own descents, so it may have a further hump. A doubt at one of them: With the gas taken from the path's start, the film relaxes to a form 0.71 eV over its first, so energies over the bare film may be too high by as much, and the barrier off by as much. The path's stretches weren't all joined by saddles' own descents, so it may have a further hump. A doubt at one of them: The path's stretches weren't all joined by saddles' own descents, so it may have a further hump.", "r²SCAN+rVV10": 1.99, "r²SCAN": 1.97, "rev-vdW-DF2": 1.9, "PBE0-D3(BJ)": 1.9}], "agreement": {"margin": 0.1, "all methods": {"on_each_member's_sign": {"agree": 2, "disagree": 0}, "on_each_pair's_order": {"agree": 1, "disagree": 0}}, "r²SCAN against r²SCAN+rVV10": {"on_each_member's_sign": {"agree": 2, "disagree": 0}, "on_each_pair's_order": {"agree": 1, "disagree": 0}, "mean_difference": -0.005, "mean_absolute_difference_as_percent_of_the_mean_size": 0.6, "mean_absolute_difference_in_changes_between_members_as_percent_of_their_mean_size": 2.7}, "rev-vdW-DF2 against r²SCAN+rVV10": {"on_each_member's_sign": {"agree": 2, "disagree": 0}, "on_each_pair's_order": {"agree": 1, "disagree": 0}, "mean_difference": -0.12, "mean_absolute_difference_as_percent_of_the_mean_size": 4.7, "mean_absolute_difference_in_changes_between_members_as_percent_of_their_mean_size": 5.4}, "PBE0-D3(BJ) against r²SCAN+rVV10": {"on_each_member's_sign": {"agree": 2, "disagree": 0}, "on_each_pair's_order": {"agree": 1, "disagree": 0}, "mean_difference": -0.035, "mean_absolute_difference_as_percent_of_the_mean_size": 2.2, "mean_absolute_difference_in_changes_between_members_as_percent_of_their_mean_size": 9.8}}}, {"quantity": "a typical energy of reaction, in eV", "methods_and_checks": ["Plane-wave PAW DFT in VASP 6.6.1, at Γ, in periodic amorphous cells with no surface, which a learned potential quenched or annealed and DFT relaxed. The learned potential PET-MAD searched the bonds, and r²SCAN+rVV10 repeated a few. The other methods are single points at its structures. A molecule H–Y splits across a bond M–X, to give M–Y and X–H. It reacts, with no second one to help it, and energies have no zero-point term. A top is a path's highest saddle, and its barrier counts from the lowest minimum found before it, inside the film. A lowest value is among the few bonds that DFT repeated, and a typical one is a mean over about three near the potential's median. Energies over the free gas include the strain of making room in a cell of fixed volume, which a surface would spare, and which can outweigh the bonds' own energies in a dense film or for a large molecule. At a metal, Y usually ends among several cations, of which M is only one and needn't be the nearest, so a film's different bonds can give much the same products. In a silicate X may have no second Si, so that the reaction there cuts no bridge between two Si. These reactions missed our thin check against measurements: the lowest energies of reaction were about 1.1 eV (530%) too low, the measured ones lay between our lowest and typical ones, and one of three orders was wrong. In small molecules all four functionals put such tops about 0.2 eV (15%) under CCSD(T)'s, so their agreement doesn't bound the error. A typical value is also unsure by about 0.2 eV (11 to 27%), from the choice of bonds. In films with a metal, a harder search moved values by up to 0.4 eV (about half their size), and a large molecule's typical ones by far more."], "members": [{"member": "Hf–N", "note": "It's over 3 bonds. M and X stay bonded at 1 of them. A doubt at one of them: With the gas taken from the path's start, the film relaxes to a form 0.94 eV over its first, so energies over the bare film may be too high by as much, and the barrier off by as much.", "r²SCAN+rVV10": 0.37, "r²SCAN": 0.7, "rev-vdW-DF2": 0.64, "PBE0-D3(BJ)": 0.29}, {"member": "Hf–O", "note": "It's over 3 bonds. M and X stay bonded at 3 of them.", "r²SCAN+rVV10": 1.1, "r²SCAN": 1.44, "rev-vdW-DF2": 1.27, "PBE0-D3(BJ)": 1.07}, {"member": "Si–N", "note": "It's over 3 bonds. M and X stay bonded at 3 of them.", "r²SCAN+rVV10": 1.2, "r²SCAN": 1.53, "rev-vdW-DF2": 1.17, "PBE0-D3(BJ)": 1.18}, {"member": "Si–O", "note": "It's over 3 bonds. A doubt at one of them: With the gas taken from the path's start, the film relaxes to a form 0.71 eV over its first, so energies over the bare film may be too high by as much, and the barrier off by as much.", "r²SCAN+rVV10": 0.93, "r²SCAN": 1.25, "rev-vdW-DF2": 1.23, "PBE0-D3(BJ)": 0.76}], "agreement": {"margin": 0.1, "all methods": {"on_each_member's_sign": {"agree": 4, "disagree": 0}, "on_each_pair's_order": {"agree": 3, "disagree": 0, "too_close_to_tell": 3}}, "r²SCAN against r²SCAN+rVV10": {"on_each_member's_sign": {"agree": 4, "disagree": 0}, "on_each_pair's_order": {"agree": 5, "disagree": 0, "too_close_to_tell": 1}, "mean_difference": 0.33, "mean_absolute_difference_as_percent_of_the_mean_size": 36.7, "mean_absolute_difference_in_changes_between_members_as_percent_of_their_mean_size": 2.3}, "rev-vdW-DF2 against r²SCAN+rVV10": {"on_each_member's_sign": {"agree": 4, "disagree": 0}, "on_each_pair's_order": {"agree": 3, "disagree": 0, "too_close_to_tell": 3}, "mean_difference": 0.177, "mean_absolute_difference_as_percent_of_the_mean_size": 21.4, "mean_absolute_difference_in_changes_between_members_as_percent_of_their_mean_size": 41.0}, "PBE0-D3(BJ) against r²SCAN+rVV10": {"on_each_member's_sign": {"agree": 4, "disagree": 0}, "on_each_pair's_order": {"agree": 5, "disagree": 0, "too_close_to_tell": 1}, "mean_difference": -0.075, "mean_absolute_difference_as_percent_of_the_mean_size": 8.3, "mean_absolute_difference_in_changes_between_members_as_percent_of_their_mean_size": 18.8}}}]}